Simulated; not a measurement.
{"formula": "CaSc2S4", "space_group": "Pnma", "property": "point defect", "of": {"defect": "Ca on Sc's site", "site": ["Sc", "4c", 0.0574, 0.25, 0.3879]}, "method": {"name": "r²SCAN supercell at one k-point, searched from several starting structures in PBEsol, corrected for its size, and set against HSE06's band edges", "program": "VASP 6.6.1, with our DFT code for the band edges and the permittivity, and pydefect 0.10.1 for the correction", "known_error": "This sort of defect wasn't checked systematically, but donors' levels deeper than 0.1 eV were 0.4 eV from measured ones on average, and anion vacancies' 0.6 eV, and localised holes were up to 0.8 eV too deep; formation energies were 0.5 eV off for Schottky and Frenkel pairs, nearly all in halides, and a like calculation of neutral oxygen vacancies was 0.8 eV off."}, "notes": ["Only the nearest neighbours are listed, so longer bonds may be left out.", "The remaining notes are on the crystal's structure and ground state.", "The gap in r²SCAN is typically 20 to 30% too narrow, by our tests."], "caution": "Some of these results are doubtful; see the notes after them.", "values": {"host_band_gap_eV": 2.27, "stable_charges": [0, -1], "further_charges_may_be_stable": true, "transition_levels": [{"charges": "0/-1", "above_valence_band_eV": 0.11, "below_conduction_band_eV": 2.16}], "formation_energy_with_fermi_level_at_valence_band_top_eV": {"+1": 1.87, "0": 1.52, "-1": 1.63}, "formation_energy_with_fermi_level_in_mid_gap_eV": 0.5, "growth_for_these_energies": {"favours_the_defect": "most", "chemical_potentials_from_elements_at_0_K_eV": {"Ca": -4.92, "Sc": -5.51}, "in_equilibrium_with": ["elemental S", "solid CaS from the Materials Project"]}, "opposite_growth": {"chemical_potentials_from_elements_at_0_K_eV": {"Ca": -2.91, "Sc": -2.49}, "in_equilibrium_with": ["solid Sc₃S₄ (structure by analogy)"], "adds_to_formation_energy_eV": 1.0}, "unpaired_electrons": {"0": 1, "-1": 0}}, "structure": {"cell": {"a": 11.541, "b": 3.735, "c": 13.491}, "sites": [["Ca", "4c", 0.2399, 0.25, 0.1668], ["Sc", "4c", 0.0574, 0.25, 0.3879], ["Sc", "4c", 0.0857, 0.25, 0.9033], ["S", "4c", 0.0916, 0.25, 0.5748], ["S", "4c", 0.298, 0.25, 0.831], ["S", "4c", 0.3747, 0.25, 0.533], ["S", "4c", 0.4668, 0.25, 0.285]], "relaxed_in": "r²SCAN", "starting_structure": "a measured one from the Crystallography Open Database"}, "ground_state": {"method": "r²SCAN", "program": "our DFT code", "energy_above_hull_meV_per_atom": 0, "magnetic_order": "none"}, "notes_on_the_results": {"notes": ["Charges from +1 to −1 were calculated, in a supercell of 84 atoms whose images lie 11.2 Å apart. There, at one mean-value k-point, away from Γ, VASP relaxed ten defect structures with PBEsol, and then, with r²SCAN, the best at each charge that the defect held. A relaxation stops, often at its first step in the second functional, once it is predicted to gain under 4 meV more in the first or 8 meV in the second, and that gain is counted. One that runs out of steps may have up to 50 meV left. The size correction (after Kumagai and Oba) uses a static permittivity of 17.9 to 20.0 by axis. Of two sites it is on the one that is lowest at a charge of −1, by 0.16 eV in PBEsol. Its other charges were started only there, and on another site its levels may differ.", "Aligned by the mean electrostatic potential, HSE06's valence-band top lies 0.33 eV below r²SCAN's, and its conduction-band bottom 0.28 eV above r²SCAN's, whose gap is 1.66 eV with the supercell's settings. Unless it is said below, a deep level stays put while those edges move, so its depth changes by that edge's shift.", "At the level (0/−1) the hole is localised on a pair of S that were 3.33 Å apart, though it is at the point of spreading. Its energy is taken from the orbital that it empties, in the distorted cell with that orbital filled, since r²SCAN would spread it out, and moves with the valence-band top from r²SCAN to HSE06. In our tests holes that spread this far over their neighbours came out 0.2 to 0.3 eV too deep in a cell of the usual size. So this acceptor may really be shallow. It isn't known whether the defect can turn positive, since no starting structure put a second hole into the first one's distortion.", "At a charge of −1, it has 6 S at 2.69 to 2.77 Å, where Sc had 6 S at 2.55 to 2.62 Å. At a charge of 0 the defect has the localised hole. It is shared by two S, which close from 3.33 to 3.09 Å and hold 34% and 18% of its orbital.", "At a charge of +1 it or the atoms near it can rearrange, but the best such structure that was found misses being stable by 0.34 eV where it comes nearest: it has 6 S at 2.58 to 2.79 Å, where Sc had 6 S at 2.55 to 2.62 Å, and lies 0.4 Å off the site, and 2 S atoms have moved 0.7 Å off their sites, and two S have formed a bond of 2.14 Å.", "These further numbers aren't settled. The distortion that traps the hole costs 0.55 eV, so that its light would peak at 1.61 eV.", "With the Fermi level less than 0.64 eV below the conduction-band bottom its energy is below zero, so it would form until it had pushed the Fermi level back."]}, "run_times": {"this_property": ["Our DFT code, r²SCAN single point (28 atoms, 20 k-points): 19 s on 4 vCPUs (Intel Xeon 6975P-C).", "Our DFT code, HSE06 single point with band energies (28 atoms, 24 k-points, bands at 2 k-points): 3.5 min on 32 vCPUs (AMD EPYC).", "Our DFT code, r²SCAN single point with band energies (28 atoms, 48 k-points, bands at 4 k-points): 11 s on 16 vCPUs (AMD EPYC).", "Our DFT code, r²SCAN DFPT Γ-point phonons, permittivity and Born charges with their ground state (28 atoms, 24 k-points, further k-points of its own for the field's response): 3.0 min on 16 vCPUs (AMD EPYC).", "pydefect, finite-size charge corrections, 18 runs: 2 to 4 s each on 4 vCPUs (Intel Xeon), summing to 40 s.", "Its runs, timed or not, include those on the perfect crystal, and any on an element, but not those behind its hull of competing phases."]}}